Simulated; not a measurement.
{"formula": "SrPbO3", "space_group": "Pnma", "property": "spin–orbit splittings at the band edges", "method": {"name": "r²SCAN with spin–orbit coupling", "program": "dft", "known_error": "In our tests on 11 semiconductors with no atom heavier than tellurium, r²SCAN's split-off energies were typically 5% under the measured ones (in Carrier and Wei, arXiv:cond-mat/0403409), while its gaps are usually too narrow, and its spin splittings have had only one test against measurement (Sakano et al., arXiv:1205.3005)."}, "notes": ["The bands, and so the gap, were made self-consistent with spin–orbit coupling, with no atom moved.", "The crystal has an inversion, which with time reversal keeps every level twofold, so no band's spins are split."], "caution": "The crystal's structure or ground state is in some doubt; see the notes after the results.", "structure": {"cell": {"a": 6.013, "b": 8.355, "c": 5.876}, "sites": [["Sr", "4c", 0.0491, 0.25, 0.4875], ["Pb", "4a", 0, 0, 0], ["O", "4c", 0.4639, 0.25, 0.597], ["O", "8d", 0.2045, 0.5511, 0.7016]], "relaxed_in": "r²SCAN", "starting_structure": "a measured one from the Crystallography Open Database"}, "values": {"r²SCAN_gap_without_the_coupling_eV": 1.0, "r²SCAN_gap_with_the_coupling_eV": 0.99, "valence_top_at": "Γ", "conduction_bottom_at": "Γ", "valence_spin_splitting_meV": 0, "valence_spin_splitting_coefficient_α_eV_Å": 0, "conduction_spin_splitting_meV": 0, "conduction_spin_splitting_coefficient_α_eV_Å": 0}, "measured": ["Measured: band gap 1.76 eV (optical)."], "ground_state": {"method": "r²SCAN", "program": "dft", "energy_above_hull_meV_per_atom": 0, "magnetic_order": "none"}, "notes_on_the_results": {"notes": ["Without the coupling, neither edge is a threefold level that lies clear of the other bands, so no split-off energy is given.", "The remaining notes are on the crystal's structure and ground state.", "Learned potentials relaxed some other structures of this formula and put them higher, and DFT didn't calculate them, so one may still be lower.", "At its size, the gap in r²SCAN is typically 20 to 40% too narrow, by our tests, and can be under half the real one."]}, "run_times": {"this_property": ["r²SCAN+SOC single point with band energies (20 atoms, 36 k-points, with a search for the band edges over many further k-points): 31 s on 16 vCPUs (Intel Xeon)."]}}